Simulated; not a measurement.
{"formula": "Ag2RuF6", "space_group": "P4_2/mnm", "property": "Mössbauer parameters", "of": {"nucleus": "99Ru"}, "method": {"name": "r²SCAN", "program": "dft", "known_error": "In our tests its isomer shifts missed 11 measured ones by 0.06 mm/s on average, of a range of 1.9."}, "notes": ["The parameters are for atoms at rest. Velocities are for the γ ray of 89.4 keV. The coupling is eQVzz, for the excited level's tabulated quadrupole moment Q of +231 mb (Stone, IAEA, INDC(NDS)-0833, 2021).", "The hyperfine field rests on the calculated magnetic order, leaves out its orbital and dipolar parts, which can be as large, and isn't given as a value. In our tests on two oxides, with parallel spins, it was 0.9 and 2.9 times the measured one.", "The isomer shift is against Ru metal, from the density at the nucleus by a straight line that is fitted to the measured shifts of 11 sites. Four of those are complex ions, which we calculated in salts of our own choice. We haven't compared this nucleus's calculated couplings with measured ones.", "The gradients are those of the magnetic state, whose order, uneven filling of the orbitals or slight distortion can give a site a gradient or an asymmetry that the structure's symmetry forbids.", "The gradient at Ru depends on how its open d shell is filled, which spin–orbit coupling, left out here, can change. In our tests on four salts of Fe with nearly degenerate d orbitals, the splittings were mostly 1.6 to 3 times too large.", "The remaining notes are on the crystal's structure and ground state.", "r²SCAN can choose the wrong magnetic order, or give one to a crystal that really has none."], "caution": "The crystal's structure or ground state is in some doubt; see the notes after the results.", "structure": {"cell": {"a": 5.153, "c": 10.57}, "sites": [["Ag", "4e", 0, 0, 0.3356], ["Ru", "2a", 0, 0, 0], ["F", "4f", 0.2596, 0.2596, 0], ["F", "8j", 0.3202, 0.3202, 0.3627]], "relaxed_in": "r²SCAN", "starting_structure": "a calculated one from the Open Quantum Materials Database"}, "values": {"sites": {"Ru": {"isomer_shift_mm_per_s": -0.38, "quadrupole_coupling_mm_per_s": 1.6, "Vzz_1e21_V_per_m2": 20.7, "asymmetry": 0.08, "Vzz_axis": "at right angles to c (towards a neighbouring F)", "contact_hyperfine_field_T": null}}}, "ground_state": {"method": "r²SCAN", "program": "dft", "energy_above_hull_meV_per_atom": 0, "magnetic_order": "ferromagnetic", "kind_of_order_is_decided_in_this_method": false}, "notes_on_the_results": {"notes": ["At Ru the calculation gives a contact hyperfine field of −42.6 T, counted as positive along the crystal's net spin moment.", "By Löwdin's projections, Ru's d orbitals hold 5.87 electrons, and dxy + dx²−y² − (dxz + dyz)/2 − dz² is +0.69, with z along the axis of Vzz. These counts move charge from anions to cations, so they compare only between sites with like neighbours, and to about 0.03 electron. A positive imbalance makes Vzz more positive, but uneven p orbitals, which aren't counted, often outweigh it.", "The remaining notes are on the crystal's structure and ground state.", "The magnetic order is undecided, since the lowest states are too close to rank with confidence.", "The gap depends on the order: in r²SCAN and on the same k-points, another state, with opposed spins and no net moment, has a gap that is 0.09 eV wider.", "Without a U, the gap in r²SCAN of a compound with moments on an open d shell can be several times too narrow.", "The ground state leaves out spin–orbit coupling, which is strong on Ru, and can change or remove the moments, and with them the order and any gap."]}, "run_times": {"this_property": ["r²SCAN single point with electric field gradients (18 atoms, 128 k-points, spin-polarised): 41 s on 4 vCPUs (AMD EPYC).", "r²SCAN single point (18 atoms, 128 k-points, spin-polarised): 45 s on 4 vCPUs (AMD EPYC).", "Together these used 5.7 vCPU-minutes."]}}